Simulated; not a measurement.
{"formula": "Cs2Pd2NpTe4", "space_group": "C2/m", "property": "magnetic ground state among collinear orders", "method": {"name": "r²SCAN+rVV10", "program": "dft", "known_error": "On compounds of Ce, Yb and the actinides in our tests, it told rightly whether a magnet has a net moment or is an antiferromagnet in 29 of 41, and gave moments to 30 of 43 that have no magnetic order."}, "notes": ["The moments are spins alone, and a site's is that within a sphere whose radius is about 0.4 of its atom's shortest bond.", "A label such as Te1 counts that element's sites, in the structure's order.", "The polarisation is averaged over about 0.1 eV.", "A partly filled 5f shell has several states in r²SCAN, and a calculation can end in one that is up to 0.1 eV per atom above the lowest, with another gap and another ranking of the magnetic orders. In our tests, r²SCAN's volumes for metals with moments on uranium, plutonium or americium ran from 6% too small to 15% too large.", "The moments on neptunium are the spins alone, without the orbital moment, which opposes the spin and is usually as large or larger. The real moments on neptunium, and their order, may be quite different, and in many such metals they vanish.", "Spin–orbit coupling, which is left out, splits the 5f bands of neptunium, and DFT can miss strong correlation in them, so the real states at the Fermi level may be quite different.", "r²SCAN+rVV10 can give a metal moments that are too large, or that the real one lacks, and can choose the wrong order."], "caution": "Some of these results are doubtful; see the notes after them.", "structure": {"cell": {"a": 16.031, "b": 4.395, "c": 8.959, "beta": 107.52}, "sites": [["Cs", "4i", 0.1348, 0, 0.5602], ["Pd", "4i", 0.3157, 0, 0.0071], ["Np", "2a", 0, 0, 0], ["Te", "4i", 0.1981, 0, 0.1639], ["Te", "4i", 0.482, 0, 0.2303]], "relaxed_in": "r²SCAN+rVV10", "starting_structure": "a calculated one from the Alexandria database"}, "values": {"magnetic_order": "ferromagnetic", "kind_of_order_is_decided_in_this_method": false, "net_moment_μB_per_formula_unit": 3.0, "magnetisation_T": 0.12, "site_moments_μB": {"Pd": -0.13, "Np": 3.53, "Te1": -0.06, "Te2": -0.08}, "spin_polarisation_at_fermi_level_percent": 34, "list_of_orders": [{"order": "spins opposed in all of the Np–Np pairs at 4.39 Å, half at 8.30 Å and all at 8.97 Å", "energy_meV_per_magnetic_atom": -73}, {"order": "spins opposed in none of the Np–Np pairs at 4.39 Å, all at 8.30 Å and all at 8.97 Å", "energy_meV_per_magnetic_atom": -24}, {"order": "parallel spins", "energy_meV_per_magnetic_atom": 0}, {"order": "spins opposed in none of the Np–Np pairs at 4.39 Å, all at 8.30 Å and none at 8.97 Å", "energy_meV_per_magnetic_atom": 2.5}]}, "ground_state": {"method": "r²SCAN+rVV10", "program": "dft", "energy_above_hull_meV_per_atom": 53}, "notes_on_the_results": {"notes": ["By their coarse meshes of k-points, the list's energies can be several meV off.", "The magnetic order is undecided, since an order that lay near or below parallel spins in rougher runs has no final run on this structure. The values are for the lowest that has one.", "This is the lowest state found from six collinear starts. The list's distances and energies, per Np, are from rougher runs with fewer k-points, on the structure to which parallel spins first relaxed. With the two compared states relaxed and with the full k-points, the best other state lies 6.7 meV per Np higher. The list leaves out further states, from +40 up.", "Parallel spins gain 19.9 meV per Np in another structure, to which an opposed order led. Much of that gain may come from another filling of the f orbitals, and not from the atoms' moves.", "Another order, which lay 2.5 meV per Np above parallel spins in the rougher runs, has no final run on this state's structure. So their lead may be smaller.", "The list's differences are far larger than the final runs', so its states probably have other fillings of the orbitals, and those differences aren't couplings of the spins.", "Its bands and formation energy have no values with spin–orbit coupling, since the further runs for that didn't find the crystal's magnetic state again.", "The sizes of their spin moments in μB with the coupling, and in brackets without it, are: Np 3.29 (3.53), net 2.92 (3.03) per formula unit."]}}